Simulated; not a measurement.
{"formula": "Mg2As2O5", "space_group": "P-1", "property": "refractive index and optical absorption", "method": {"name": "r²SCAN by independent particles, moved to HSE06's gap, without excitons, local fields, phonons or spin–orbit coupling", "program": "dft", "known_error": "In our tests on 54 crystals with direct gaps over 1.2 eV, it missed the refractive index measured below the gap by 3% on average, while Abbe numbers were about a quarter too high, and absorption near the edge was often only half the measured."}, "notes": ["Coordinates of k are in the reciprocal axes of the conventional cell.", "The remaining notes are on the crystal's structure and ground state.", "The gap in r²SCAN is typically 20 to 30% too narrow, by our tests."], "structure": {"cell": {"a": 6.22, "b": 9.055, "c": 9.217, "alpha": 68.06, "beta": 82.18, "gamma": 79.68}, "sites": [["Mg", "2i", 0.1, 0.4102, 0.1546], ["Mg", "2i", 0.1692, 0.7469, 0.5324], ["Mg", "2i", 0.3433, 0.0923, 0.3711], ["Mg", "2i", 0.3945, 0.6041, 0.8504], ["As", "2i", 0.1149, 0.9637, 0.7506], ["As", "2i", 0.2346, 0.7232, 0.1677], ["As", "2i", 0.2773, 0.2163, 0.9833], ["As", "2i", 0.2914, 0.3879, 0.4892], ["O", "2i", 0.1185, 0.7569, 0.772], ["O", "2i", 0.1199, 0.9576, 0.3616], ["O", "2i", 0.1278, 0.3216, 0.3892], ["O", "2i", 0.1735, 0.4271, 0.9109], ["O", "2i", 0.2283, 0.6096, 0.3799], ["O", "2i", 0.3265, 0.5641, 0.0969], ["O", "2i", 0.334, 0.0047, 0.6049], ["O", "2i", 0.3856, 0.2364, 0.1448], ["O", "2i", 0.4632, 0.6546, 0.6127], ["O", "2i", 0.4879, 0.7955, 0.1491]], "relaxed_in": "r²SCAN", "starting_structure": "a guess, made by putting other elements into another crystal's structure, and relaxing or resizing it with learned potentials"}, "values": {"refractive_index_at_long_wavelengths": 1.86, "electronic_permittivity": 3.45, "refractive_index_at_589_nm": 1.9, "refractive_index_at_589_nm_by_polarisation": {"at 26° from c": 1.87, "at 44° from b": 1.91, "at 49° from a": 1.92}, "birefringence_at_long_wavelengths": 0.044, "birefringence_at_589_nm": 0.052, "abbe_number": 30, "onset_of_direct_absorption_at_1_per_μm_eV": 4.42, "onset_above_band_gap_eV": 0.22, "onset_of_direct_absorption_at_10_per_μm_eV": 5.07, "direct_absorption_at_589_nm_per_μm": 0, "efficiency_of_an_ideal_solar_cell_0.5_μm_thick_by_direct_absorption_percent": 0.0}, "ground_state": {"method": "r²SCAN", "program": "dft", "energy_above_hull_meV_per_atom": 0, "magnetic_order": "none"}, "notes_on_the_results": {"notes": ["Every transition is moved up by 0.77 eV, which makes the least direct gap 4.33 eV, as in HSE06. The band gap in HSE06 is 4.20 eV, and without phonons nothing is absorbed between the two.", "The transition across r²SCAN's least direct gap, at the zone-boundary point k = (0.5, 0, 0.5), is forbidden or nearly so: its Kane energy 2|p|²/m is under 0.01 eV. The first transition at that point whose mean Kane energy is 1 eV or more lies 0.81 eV higher.", "Some polarisation reaches 1 per μm at 4.40 eV, and at 4.83 eV all of them do, a spread of 0.43 eV. The first polarisation lies at 34° from c and the last at 54° from a, 65° apart.", "Up to 11 eV, the mean ε₂, smoothed by 0.1 eV, has a peak of 3.2 at 7.9 eV.", "The onsets share the error of HSE06's gap. In our tests on crystals other than halides to which it gave 4 to 6 eV, HSE06 missed 14 measured band gaps by 0.4 eV on average, nearly always too narrow, and 28 edges of absorption by as much, either way."]}, "run_times": {"this_property": ["HSE06 single point with band energies (36 atoms, 12 k-points, bands at 6 k-points): 27 s on 16 vCPUs (AMD EPYC).", "r²SCAN single point with independent-particle optics (36 atoms, 36 k-points, 18-point k-mesh for the optics, 263 bands, k·p interpolation between the k-points): 41 s on 16 vCPUs (AMD EPYC).", "r²SCAN single point with independent-particle optics (36 atoms, 36 k-points, 1 k-point for the optics, 61 empty bands): 24 s on 16 vCPUs (AMD EPYC).", "Together these used 25 vCPU-minutes."]}}